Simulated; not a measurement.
{"formula": "Cr3Rh", "space_group": "Pm-3n", "property": "plasma frequency and Fermi velocity", "method": {"name": "r²SCAN", "program": "The DFT code and BoltzTraP2 26.3.1", "known_error": "In our tests on 28 metals, its plasma frequencies missed the measured ones by 13% in the median and were mostly too high, most of all in the magnets Fe and FeSn, at 1.7 and 2.6 times the measured."}, "notes": ["BoltzTraP2 interpolated the bands from 568 irreducible k-points. The sums over the Fermi surface are at 300 K, without spin–orbit coupling, averaged over magnetic domains. The plasma frequency is Drude's, unscreened. All electrons are taken to have one mean free path λ, which isn't calculated. Correlations that make electrons heavier are left out.", "These are the figures of the magnetic order that is given, and can change much with that order.", "The remaining notes are on the crystal's structure and ground state.", "r²SCAN puts the magnetic metals Cr, Fe and Co too low in energy beside many of their compounds, so one that has been made can seem unstable, most of all where that element is among its competing phases.", "r²SCAN can give a metal moments that are too large, or that the real one lacks, and can choose the wrong order."], "caution": "The crystal's structure or ground state is in some doubt; see the notes after the results.", "values": {"plasma_frequency_eV": 2.24, "rms_fermi_velocity_1e5_m_per_s": 1.56, "resistivity_times_mean_free_path_1e-16_ohm_m2": 16.2}, "structure": {"cell": {"a": 4.747}, "sites": [["Cr", "6c", 0.25, 0, 0.5], ["Rh", "2a", 0, 0, 0]], "relaxed_in": "r²SCAN", "starting_structure": "a calculated one from the Materials Project"}, "ground_state": {"method": "r²SCAN", "program": "dft", "energy_above_hull_meV_per_atom": 142, "magnetic_order": "antiferromagnetic"}, "notes_on_the_results": {"notes": ["The remaining notes are on the crystal's structure and ground state.", "In its magnetic order, a distortion strains the crystal by up to 1.1%, which is averaged out in the structure that is given."]}, "run_times": {"this_property": ["r²SCAN single point with band energies, 5 runs (8 atoms, 864 k-points, spin-polarised): from 45 s (bands at 88 k-points) to 93 s (bands at 320 k-points) on 16 vCPUs, summing to 6.0 min.", "BoltzTraP2, band interpolation and Boltzmann transport, 3 runs (8 atoms): from 5 s (12 bands, 88 irreducible k-points) to 7 s (14 bands, 568 irreducible k-points) on 4 vCPUs (AMD EPYC), summing to 18 s.", "Together these used 97 vCPU-minutes."]}}